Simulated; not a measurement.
{"formula": "ZnGa2Te3Se", "space_group": "P1", "property": "piezoelectric response", "method": {"name": "r²SCAN+rVV10, from the Berry phases and stresses of strained cells, the Born charges and the vibrations at Γ, at 0 K, with the response to a field in r²SCAN", "program": "dft", "known_error": "In our tests of r²SCAN on three crystals like wurtzite, d₃₃ was 2 to 20% from the measured one, and a soft crystal's coefficients, or those whose electrons' and atoms' parts largely cancel, can be much further off."}, "notes": ["The coefficients are the independent ones of one domain, in Voigt's notation, with x along a and y in the plane of a and b. e is for a held strain, and d for a free crystal. Both change sign in the inverted crystal.", "The values leave out spin–orbit coupling.", "The remaining notes are on the crystal's structure and ground state.", "The gap in r²SCAN+rVV10 is typically 20 to 30% too narrow, by our tests.", "With spin–orbit coupling a gap in r²SCAN+rVV10 is usually too narrow, so it needn't be nearer the real one than the gap without."], "caution": "Some of these results are doubtful; see the notes after them.", "values": {"largest_longitudinal_e_C_per_m2": 0.09, "largest_longitudinal_d_pC_per_N": 1.7, "largest_shear_d_pC_per_N": 3.4, "size_of_hydrostatic_d_pC_per_N": 0.3, "largest_longitudinal_g_mV_m_per_N": 17.1, "largest_thickness_coupling_k2_percent": 0.1, "largest_shear_thickness_coupling_k2_percent": 0.2, "largest_clamped_film_e31f_C_per_m2": 0.09, "largest_harvesting_figure_GPa": 0.07, "e_C_per_m2": {"e11": -0.02, "e12": 0.0, "e13": 0.0, "e14": -0.04, "e15": -0.07, "e16": 0.0, "e21": -0.01, "e22": 0.04, "e23": 0.0, "e24": 0.01, "e25": -0.04, "e26": -0.01, "e31": -0.01, "e32": 0.03, "e33": -0.03, "e34": 0.02, "e35": 0.01, "e36": -0.06}, "d_pC_per_N": {"d11": -0.7, "d12": 0.3, "d13": 0.2, "d14": -1.4, "d15": -2.1, "d16": 0.1, "d21": -0.7, "d22": 1.2, "d23": -0.3, "d24": 0.2, "d25": -1.2, "d26": -0.4, "d31": -0.1, "d32": 1.1, "d33": -1.0, "d34": 0.6, "d35": 0.1, "d36": -1.9}}, "structure": {"cell": {"a": 5.868, "b": 5.879, "c": 7.085, "alpha": 114.37, "beta": 113.48, "gamma": 90.86}, "sites": [["Zn", "1a", 0, 0, 0], ["Ga", "1a", 0.5206, 0.5226, 0.0012], ["Ga", "1a", 0.7549, 0.2819, 0.5158], ["Te", "1a", 0.1411, 0.121, 0.735], ["Te", "1a", 0.3788, 0.88, 0.2753], ["Te", "1a", 0.9136, 0.4189, 0.2733], ["Se", "1a", 0.6231, 0.6417, 0.7478]], "relaxed_in": "r²SCAN+rVV10", "starting_structure": "a calculated one from the Open Quantum Materials Database"}, "ground_state": {"method": "r²SCAN+rVV10", "program": "dft", "energy_above_hull_meV_per_atom": 12, "magnetic_order": "none"}, "notes_on_the_results": {"notes": ["Elastic constants, with the atoms free and no field: C₁₁ = 59.9, C₁₂ = 27.9, C₁₃ = 30.3, C₂₂ = 58.4, C₂₃ = 30.4, C₃₃ = 60.6, C₄₄ = 33.2, C₅₅ = 33.1 and C₆₆ = 32.4 GPa, among others.", "The longitudinal e is largest in size along (x, y, z) = (−0.62, −0.40, 0.68), at −0.09 C/m². Of that, +0.49 comes from the electrons with the atoms held, and −0.58 from the atoms' shifts.", "A plate's most nearly longitudinal thickness vibration has a coupling k² of up to 0.1%, with the plate's normal along (x, y, z) = (0.83, 0.23, 0.51). Along it, the static permittivity with the cell held is 11.3, and the stiffness against stretching is 73 GPa. A shear thickness vibration's k² is up to 0.2%, with the normal along (x, y, z) = (0.49, 0.79, 0.36). Its motion is along (x, y, z) = (−0.59, 0.69, −0.42), with an e of 0.06 C/m² in size and a stiffness at zero field of 17.2 GPa. The static permittivity along that normal is 11.3.", "In a film that its substrate holds in the plane, the transverse coefficient e₃₁,f, which is the charge on its faces for a stretch in the plane, is up to 0.09 C/m² in size, with the film's normal along (x, y, z) = (0.08, 0.08, 0.99). With that normal, e₃₁,f is +0.09 C/m² for a stretch along (x, y, z) = (−0.58, 0.82, −0.02), against −0.04 for one across that. Of the +0.09, −0.48 comes from the electrons with the atoms held, and +0.57 from the atoms' shifts, to which the vibration at 190 cm⁻¹ (59% Ga and 34% Te, by kinetic energy) gives +0.41. The harvesting figure e₃₁,f²/ε is up to 0.07 GPa, with the normal along (x, y, z) = (0.08, 0.08, 0.99), where the film's relative permittivity is 11.7.", "In size, the largest longitudinal d is 1.7 pC/N, along (x, y, z) = (0.79, 0.30, 0.54). The largest voltage coefficient g of a plate with electrodes on its faces, which is d over the free crystal's permittivity, both along its normal, is 17.1 mV m/N, along (x, y, z) = (0.79, 0.29, 0.54). The largest shear coefficient of any cut is 3.4 pC/N in size, with the field along (x, y, z) = (0.35, 0.76, 0.54), and the shear in a plane that contains the field. The hydrostatic coefficient, which is the polarisation that an equal pressure on all sides gives, is 0.3 pC/N in size.", "No total e here reaches 0.1 C/m², and two programs' values can differ by 0.02 C/m², so e and the figures that follow from it are rough.", "A run warned that its k-mesh is coarse for the Berry phase, since the states at two neighbouring points overlap by only 0.80. So e and the figures that follow from it may be off, by an amount that we haven't tested."]}, "run_times": {"this_property": ["r²SCAN+rVV10 finite-difference Γ-point phonons with their ground state (7 atoms, 96 k-points): 2.2 min on 16 vCPUs (AMD EPYC).", "r²SCAN DFPT permittivity and Born charges with their ground state (7 atoms, 96 k-points, 294-point k-mesh for the density and further k-points of its own for the field's response): 98 s on 16 vCPUs (AMD EPYC).", "r²SCAN+rVV10 single point with Berry-phase polarisation, 13 runs (7 atoms, 180 k-points): 11 to 15 s each on 16 vCPUs (AMD EPYC), summing to 2.9 min.", "Together these used 1.8 vCPU-hours."]}}